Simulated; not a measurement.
{"formula": "BaCu6As2", "space_group": "P4/mmm", "property": "surface energy and work function", "of": {"face": "(0 0 1)", "termination": "half a plane of Ba, with As at 1.79 Å beneath it as cut"}, "method": {"name": "r²SCAN on a slab", "program": "dft", "known_error": "In our r²SCAN tests, work functions were 0.2 eV too low on average and up to 0.7 (37 faces of 16 crystals), and five elements' mean surface energies within 21% of measurement; compounds' are untested."}, "notes": ["The surface stress is rough: in our test on one face of a metal, it went from 0.8 to 1.9 N/m with the mesh and the thickness.", "The cut leaves half of one plane on each side, and a face that ends in a whole plane can have very different values.", "The cut breaks 23.1 Ba–As (3.44 Å) bonds per nm², for the two new faces together.", "The slab is bare and stoichiometric. A learned potential (PET-OMat) chose its cut and starting positions, from which r²SCAN relaxed it. A reconstruction may have been missed, and no other thickness was tried."], "values": {"surface_energy_J_per_m2": 0.64, "work_function_eV": 1.35, "tensile_surface_stress_averaged_over_directions_N_per_m": 0.3, "outer_atoms_move_out_from_slab_middle_A": {"Ba": -0.52}}, "structure": {"cell": {"a": 4.158, "c": 8.801}, "sites": [["Ba", "1a", 0, 0, 0], ["Cu", "1b", 0, 0, 0.5], ["Cu", "1d", 0.5, 0.5, 0.5], ["Cu", "4i", 0, 0.5, 0.3429], ["As", "2h", 0.5, 0.5, 0.2032]], "relaxed_in": "r²SCAN", "starting_structure": "a calculated one from the Materials Project", "slab": {"atoms": 36, "thickness_A": 17.6, "surface_cell": {"a": 5.88, "b": 5.88, "gamma": 90.0}}}, "ground_state": {"method": "r²SCAN", "program": "dft", "energy_above_hull_meV_per_atom": 14, "magnetic_order": "none"}, "run_times": {"this_property": ["The learned potential PET-OMat, first guess at the structure, which DFT may not use (9 atoms): 8 s on 4 vCPUs (Intel Xeon).", "The learned potential PET-OMat, screening and relaxations of candidate slabs, 3 runs (at most 112 atoms): from 30 s (1 face) to 5.4 min (13 faces) on 16 vCPUs (AMD EPYC), summing to 8.0 min.", "r²SCAN relaxation in a fixed cell, 4 runs (cell with vacuum): from 29 s (27 atoms, 45 k-points, 5 steps) to 2.6 min (54 atoms, 20 k-points, 5 steps) on 16 vCPUs (AMD EPYC), summing to 4.8 min.", "r²SCAN single point, 7 runs: from 18 s (9 atoms, 1,456 k-points) to 2.5 min (54 atoms, 42 k-points, cell with vacuum) on 16 vCPUs (AMD EPYC), summing to 7.2 min.", "r²SCAN single point (9 atoms, 1,404 k-points): 92 s on 4 vCPUs (AMD EPYC).", "Together these used 5.4 vCPU-hours.", "These runs were for 4 cuts of its faces together."]}}